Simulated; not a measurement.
{"formula": "La6Bi2Sb3Te", "space_group": "C2/m", "property": "relaxed structure and formation energy", "method": {"name": "r²SCAN+rVV10", "program": "dft"}, "notes": ["A learned potential took the relaxation's first steps, and DFT finished it. No distortion of lower symmetry was looked for, except any that an order of spins or orbitals brings, so the crystal may be unstable against one.", "The values with spin–orbit coupling rest on a further run, with no atom moved. All the others leave it out.", "The hull is built from a list of measured and predicted phases of these elements, in the same method. Most of those were relaxed by a learned potential and then loosely by DFT, which in a few left the potential's cell as it was.", "Without spin–orbit coupling, which lowers free atoms of Tl, Pb, Bi and Po, the cohesive energy is too high.", "The states at the Fermi level are averaged over about 0.1 eV.", "A label such as La1 counts that element's sites, in the structure's order.", "Our list of phases has no other structure of this formula, so none was compared."], "values": {"formation_energy_eV_per_atom": -1.53, "energy_above_hull_meV_per_atom": 2, "cohesive_energy_eV_per_atom": 4.98, "band_gap_eV": 0.0, "states_at_fermi_level_per_eV_per_atom": 0.23, "unenhanced_sommerfeld_coefficient_mJ_per_K2_per_mol_of_atoms": 0.54, "density_g_per_cm3": 6.87, "volume_Å3_per_atom": 35.14, "magnetic_order": "none", "formation_energy_with_spin_orbit_eV_per_atom": -1.527, "band_gap_with_spin_orbit_eV": 0.0, "states_at_fermi_level_with_spin_orbit_per_eV_per_atom": 0.24, "dimensions_of_bonding": 3, "is_polar": false, "nearest_neighbours_Å": {"La–Sb": 3.24, "La–Bi": 3.28, "La–Te": 3.31}, "neighbours": {"La1": "3 Sb at 3.26 Å and 3 Bi at 3.30 Å", "La2": "3 Sb at 3.25 Å, 2 Bi at 3.29 Å and 1 Te at 3.31 Å", "La3": "3 Sb at 3.24 Å, 1 Bi at 3.28 Å and 2 Te at 3.32 Å", "Bi": "6 La (1 at 3.28, 2 at 3.29 and 3 at 3.30 Å) [octahedron]", "Sb1 and Sb2": "6 La at 3.24 to 3.26 Å [octahedron]", "Te": "6 La (2 at 3.31 and 4 at 3.32 Å) [TeLa₆ octahedron]"}, "lowest_mixture_of_other_formulas": [{"formula": "La6Sb5Te", "space_group": "C2/m", "share_of_atoms": 0.6, "formation_energy_eV_per_atom": -1.609, "structure_is_from": "Alexandria"}, {"formula": "La6Bi5Te", "space_group": "C2/m", "share_of_atoms": 0.4, "formation_energy_eV_per_atom": -1.417, "structure_is_from": "Alexandria"}], "energy_above_that_mixture_meV_per_atom": 2}, "structure": {"cell": {"a": 20.189, "b": 4.634, "c": 9.263, "beta": 103.32}, "sites": [["La", "4i", 0.1659, 0, 0.0857], ["La", "4i", 0.1687, 0, 0.5813], ["La", "4i", 0.4989, 0, 0.7556], ["Bi", "4i", 0.3342, 0, 0.1683], ["Sb", "2a", 0, 0, 0], ["Sb", "4i", 0.3342, 0, 0.6662], ["Te", "2c", 0, 0, 0.5]], "relaxed_in": "r²SCAN+rVV10", "before_relaxation": {"source": "a calculated one from the Alexandria database", "space_group": "C2/m", "cell": {"a": 20.245, "b": 4.646, "c": 9.298, "beta": 103.3}, "sites": [["La", "4i", 0.1656, 0, 0.0862], ["La", "4i", 0.1683, 0, 0.5805], ["La", "4i", 0.4986, 0, 0.7552], ["Bi", "4i", 0.3341, 0, 0.1681], ["Sb", "2a", 0, 0, 0], ["Sb", "4i", 0.334, 0, 0.6661], ["Te", "2c", 0, 0, 0.5]]}}, "notes_on_the_results": {"notes": ["The formation energy is relative to double hcp La, rhombohedral Bi, rhombohedral Sb and trigonal Te.", "No lower state came from starting with parallel spins."], "on_the_method": {"known_error": "On compounds with a large volume per atom in our tests, it missed measured formation enthalpies by 0.06 eV per atom and volumes by 1.7% on average. Its competing phases and elements may have used any of our builds. Put on one zero, their energies agreed within 0.13 meV per atom in nine of ten, but about one magnetic run in fifty ended in another state."}}, "run_times": {"relaxation_and_ground_state": ["The learned potential PET-MAD, first guess at the structure, which DFT may not use (12 atoms): 13 s on 4 vCPUs (AMD EPYC).", "r²SCAN+rVV10 single point (12 atoms, 24 k-points, spin-polarised): 52 s on 4 vCPUs (Intel Xeon).", "r²SCAN+rVV10 single point, 3 runs (12 atoms, 96 k-points, light settings): from 8 s to 21 s (spin-polarised) on 16 vCPUs, summing to 40 s.", "r²SCAN+rVV10 relaxation, 2 runs (12 atoms): 20 s (240 k-points, 4 steps) and 32 s (96 k-points, 5 steps) on 16 vCPUs.", "r²SCAN+rVV10 single point with band energies (12 atoms, 120 k-points, bands at 178 k-points): 30 s on 16 vCPUs (AMD EPYC).", "r²SCAN+rVV10 single point with density of states (12 atoms, 80 k-points, 640-point k-mesh for the density of states): 34 s on 16 vCPUs (Intel Xeon).", "r²SCAN+rVV10+SOC single point with density of states (12 atoms, 80 k-points, 640-point k-mesh for the density of states): 3.0 min on 16 vCPUs (Intel Xeon).", "Together these used 94 vCPU-minutes."]}}